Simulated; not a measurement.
{"formula": "Y2Cu4AlGe3", "space_group": "P-4m2", "property": "Bader charges", "method": {"name": "r²SCAN, with Bader's analysis of the density", "program": "our DFT code", "known_error": "In our tests on over 100 crystals, our DFT code's and VASP's mean charges of an element differed by 0.01 e in the median, and by about 0.3 e at most, in perchlorates, where our DFT code's match a calculation with all the electrons."}, "notes": ["Sites are numbered by element in the order of the structure's list, and are given only where an element's atoms differ by 0.05 e or more.", "A Bader charge is not an oxidation state: in a salt it's usually smaller, and in an alloy it also counts how the atoms share the space.", "Our own script averages the atoms' charges, and gives any maximum of the density on a bond between two like atoms of a non-metal or metalloid to those atoms.", "Electrons between the atoms, as in an electride, count as an atom's unless the density has a maximum there."], "values": {"mean_charges_e": {"Y": 1.72, "Cu": -0.65, "Al": 1.41, "Ge": -0.74}, "charges_of_unlike_sites_e": {"Cu1": -0.2, "Cu2": -0.2, "Cu3": -1.11}, "mean_basin_volumes_Å3": {"Y": 15.5, "Cu": 16.3, "Al": 9.7, "Ge": 20.0}}, "structure": {"cell": {"a": 4, "c": 10.376}, "sites": [["Y", "2g", 0, 0.5, 0.2412], ["Cu", "1a", 0, 0, 0], ["Cu", "1b", 0.5, 0.5, 0], ["Cu", "2g", 0, 0.5, 0.6384], ["Al", "1c", 0.5, 0.5, 0.5], ["Ge", "1d", 0, 0, 0.5], ["Ge", "2g", 0, 0.5, 0.8661]], "relaxed_in": "r²SCAN", "starting_structure": "a calculated one from the Alexandria database"}, "ground_state": {"method": "r²SCAN", "program": "our DFT code", "energy_above_hull_meV_per_atom": 16, "magnetic_order": "none"}, "run_times": {"this_property": ["Our DFT code, r²SCAN single point with Bader charges (10 atoms, 576 k-points): 43 s on 4 vCPUs (AMD EPYC)."]}}